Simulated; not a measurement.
{"film": "amorphous In–Ga–Zn oxide (In:Ga:Zn = 3:2:1)", "defect": "one added H", "series": "Added H atoms in amorphous In–Ga–Zn oxide (In:Ga:Zn = 3:2:1), from site to site", "method": "Plane-wave PAW DFT in our DFT code, at the one k-point (¼, ¼, ¼) and at the film's own fixed lattice. r²SCAN found the structures, with the middle of a smooth cutoff at 330 eV in the searches and then at 540 eV. HSE06, DD-PBE0 and HISS are single points at those structures, at 510 eV. DD-PBE0 has 1/ε∞ = 0.267 of exact exchange, by the film's calculated ε∞, and HISS is a double range-separated hybrid. An even number of electrons was relaxed without spin, and then tested for a lower magnetic state in r²SCAN, but in the hybrids only at saddles with a narrow gap. \"HSE06, relaxed\" is no single point, but has each structure converged again in HSE06. At each charge DFT relaxed starting structures about the site, and for a full shell that stayed there a learned potential proposed more. The lowest form at the site was taken, which needn't be the lowest in the cell. Where hops were searched, it then settled, step by step, into any lower minimum that it reaches with its electrons kept, either over less than 0.2 eV or, if that minimum is no hop away, by a way no higher than its lowest hop. Values are for the settled form unless they say otherwise. H was searched throughout one sphere, of radius 3.5 Å about an O, so its forms lie at different places. At +1 it's a hydroxyl. At −1 it was searched as H⁻ on metal, and separately as a hydroxyl beside two electrons that metals trap within 4.2 Å of the H, and a level takes the lower of those in each method unless it says otherwise. That second search mostly began by drawing two metals together as the O between them made way. It had no learned potential, hops or settling, so how fast its form arises is unknown, and charge 0 wasn't started from it. A formation energy has the Fermi level at the conduction edge, counts O from ½O₂ and H from ½H₂ at rest, and has Kumagai and Oba's correction for a charge's images. A level (q/q′) is the Fermi level at which those charges tie. Levels are counted from the same method's conduction edge in the perfect cell, with its atoms at rest, so a negative one is in the gap and a positive one in the band. That edge is at Γ, from a 2×2×2 mesh. Electrons that spread over more than a quarter of the atoms are the band's, and give no value. Atoms' shares and charges, lengths and harmonic wavenumbers are r²SCAN's. A free energy adds the ideal gas and three modes for each atom that comes or goes, and no other change in the film's vibrations or edges. To see whether the glass itself had relaxed, each full shell's form was undone, with any missing O put back in the best of up to 25 holes. A form one hop away wasn't, and may include such a gain. It's the end of one of the lowest few hops, and others may end lower. In, Ga and Zn count as bonded to O within 2.65, 2.35 and 2.5 Å, and to H within 2.45, 2.2 and 2.25. A bond to O is broken or made if it passes that by 0.15 Å on both sides. Coordinates are in Å from the O, the vacant site, the H or the middle of two H.", "film's_making": "The film is modelled by 8 cubic, periodic and stoichiometric cells of 174 atoms, with no surface and no hydrogen of their own. A learned potential cooled each from a melt, at 10 K/ps from 1,900 to 700 K, at no pressure. r²SCAN relaxed the cells to zero pressure, though a cube keeps a shear stress of about 1 GPa, and aged them: it put a vacancy (neutral, and +2) or a proton at each O, or a hydride beside each metal atom, relaxed, undid that and relaxed again, and kept any form that was over 0.04 eV lower with no O–O or metal–metal bond. A wider search can still find lower ones. A sputtered or ALD film isn't made so, and its structure may differ.", "known_errors": "At 34 sites r²SCAN's search was repeated with twice the effort and another seed. Of their 60 forms, 49 kept their energy within 0.05 eV. Seven came out lower, by up to 0.4 eV (about 30% of r²SCAN's gap), and four higher, by up to 0.75. Forms in five compositions were relaxed again in cells eight times as large, in r²SCAN at the lower cutoff and with no new search. Some bare vacancies then gave their electrons to the band, and fell by 0.4 to 1.5 eV (30% of r²SCAN's gap or more), so the small cell can hold forms that a film wouldn't. They were all three neutral ones whose filled level lay within 0.3 eV of the conduction edge, three of 13 from there to 0.7, and seven of nine at +1 within 0.6, but none of 13 deeper forms. With electrons kept at the defect, 39 levels moved by 0.05 eV (root mean square; 4% of that gap), and 81 formation energies by 0.06, but 20 others, in which more than five atoms move over 0.5 Å, by 0.18 (15%). At the same structures, 16 r²SCAN levels differed in VASP by 0.04 eV, and 40 formation energies by 0.07 (root mean squares; 3 and 5% of the gap). From each method's conduction edge, 29 levels lay on average 0.57 eV higher in r²SCAN than in the RPA with G₀W₀'s edge, and 0.40 higher in HSE06 (19 and 14% of G₀W₀'s gap). DD-PBE0's and HISS's differed from the RPA's by 2 and 5% of it (root mean squares), though their gaps are 17% wider. Those tests were made before the hydroxyl was searched at −1. With about twice the starts its energy stayed within 0.05 eV at 17 of 24 sites, fell at six, by up to 0.3 eV (about 25% of r²SCAN's gap), and rose at one, by 0.4. A site then also starts from the whole cell's other minima, which lowered about one in eight, by a median of 0.3 eV and up to 1.2. Others may be missed by as much. In cells eight times as large, 20 forms with two electrons trapped beside one H were relaxed again too. Five of the nine whose filled level lay over r²SCAN's conduction edge or within 0.3 eV of it gave them to the band, but none of 11 deeper ones. With their electrons kept, their levels moved by 0.05 eV (root mean square; 3% of r²SCAN's gap). With the hydroxyl, 13 r²SCAN levels differed in VASP by 0.02 eV (2% of the gap), and 11 lay on average 0.57 eV over the RPA's, HSE06's 0.36 over, DD-PBE0's 0.04 under and HISS's 0.06 over (19, 12, 1 and 2% of G₀W₀'s gap). The correction for images puts its whole charge at the H, which by a model of two point charges lowers its level by about 0.02 eV.", "lab_check": "We found no measured thermodynamic level or formation energy of this defect in an amorphous film, so those and their trends with composition are unchecked. r²SCAN and HSE06 make H a shallow donor in crystalline ZnO, In₂O₃ and β-Ga₂O₃, as H or muonium is observed to be, while DD-PBE0 and HISS put its (+1/−1) level 0.3 eV under β-Ga₂O₃'s conduction edge. In dense amorphous InGaZnO₄ each method makes the lowest H⁺ stabler than the lowest H⁻ up to the conduction edge, in all eight cells, and in HSE06 no neutral atom was stable at any of 58 sites, as measured carriers and muons imply. A hydroxyl beside two trapped electrons, which was searched after that check, is stabler than the cell's lowest H⁺ at the edge in one of them in DD-PBE0 and HISS, and in none in r²SCAN or HSE06. With no bar set, H⁻'s filled level there (at the 50 or so sites where it stood out from the valence band) was on average 27% shallower in HSE06 than a measured state that grows with H but may be OH's, and 3 to 6% deeper in HISS and DD-PBE0. Five of hydrogen's harmonic wavenumbers in crystalline ZnO and In₂O₃ were 5.3% from measured ones in r²SCAN (root mean square, with the stretches' anharmonicity taken out), which just misses our bar of 5%. HSE06's gap of amorphous InGaZnO₄ is 21% under measured ones, and DD-PBE0's and HISS's are 8 to 9% over.", "cell": {"atoms": "In36 Ga24 Zn12 O102", "side_Å": 13.09, "film's_density_g/cm³": 6.15}, "site": "cell 6, site 118, an O that was chosen at random, apart from its cell's others", "cell's_gap_eV": {"r²SCAN": 1.32, "HSE06": 2.42, "DD-PBE0": 3.28, "HISS": 3.38, "HSE06, relaxed": 2.48}, "calculated_static_permittivity_in_the_correction": 14.0, "charges": [{"charge": "+1", "starting_structures": "56, of which 7 went to another place or bonding", "hydrogen_is": "a hydroxyl", "hydrogen": [{"nearest_O_Å": 0.969, "next_O_Å": 2.05, "between_those_O_Å": 2.67, "nearest_O's_metals": "Zn at 2.03 Å (4 O), In at 2.23 Å (5 O), In at 2.24 Å (6 O)", "Bader_charge_e": 0.57}], "from_the_chosen_site_Å": 3.47, "film's_change": {"furthest_move": "O by 0.39 Å"}, "atoms_within_3.5_Å_xyz": "H 0.00 0.00 0.00; O 0.62 0.49 -0.56; O 0.71 -1.23 1.48; Zn -0.26 2.26 -0.08; O -1.91 1.31 0.28; In 2.35 -0.44 0.50; O 0.43 -2.13 -1.43; In -0.56 -2.53 0.40; In 0.31 -0.29 -2.63; O -2.03 -0.64 -2.30; In -0.15 -1.01 3.35", "H's_wavenumbers_cm⁻¹": [3659, 912, 801], "formation_energy_eV": {"r²SCAN": -0.96, "HSE06": -0.79, "DD-PBE0": -0.43, "HISS": -0.44, "HSE06, relaxed": -0.73}, "of_which_the_images'_correction_in_r²SCAN_eV": 0.1, "to_add_for_a_free_energy_eV": {"for its H, against 0.05 bar of H₂": {"100 °C": 0.45}}}, {"charge": "0", "searched_without": "any start from the hydroxyl beside trapped electrons, which with one electron may be a form too, and the lowest", "starting_structures": "2, of which 2 gave electrons to the conduction band", "no_form": "r²SCAN found none here, and the hybrids weren't tried."}, {"charge": "−1", "searched_as": "H⁻ on metal", "starting_structures": "45, of which 7 went to another place or bonding and 10 gave electrons to the conduction band", "hydrogen_is": "H on metal", "hydrogen": [{"nearest_O_Å": 2.557, "its_metals": "Zn at 1.64 Å (3 O), In at 1.86 Å (5 O)", "Bader_charge_e": -0.44}], "from_the_chosen_site_Å": 2.5, "film's_change": {"furthest_move": "O by 2.02 Å", "move_over_0.5_Å": "5 O and 1 Zn", "bonds_broken": "3 In–O and 2 Zn–O", "bonds_made": "6 In–O and 1 Ga–O"}, "atoms_within_3.5_Å_xyz": "H 0.00 0.00 0.00; Zn -0.62 0.77 1.31; In -0.20 -0.76 -1.69; O -0.19 -0.99 2.35; O -0.23 2.36 -1.07; O 1.75 0.26 -1.93; O -0.17 -2.58 -0.52; In 1.80 -1.31 1.74; O -2.53 0.68 1.37; O 0.36 2.29 1.92; Ga 1.44 2.08 -1.73; O -2.61 -1.14 -1.37; O 2.73 -1.87 -0.02; O -1.04 0.60 -3.13; In -1.03 -2.95 1.42", "H's_wavenumbers_cm⁻¹": [1800, 710, 552], "highest_filled_Kohn–Sham_level_with_over_8%_on_H,_where_near_or_over_the_valence_edge_eV": {"r²SCAN": -1.04, "HSE06": -2.02, "DD-PBE0": -2.86, "HISS": -2.87, "HSE06, relaxed": -2.09}, "formation_energy_eV": {"r²SCAN": 1.16, "HSE06": 1.09, "DD-PBE0": 0.72, "HISS": 0.79, "HSE06, relaxed": 1.06}, "of_which_the_images'_correction_in_r²SCAN_eV": 0.09}, {"charge": "−1", "searched_as": "a hydroxyl beside two trapped electrons", "starting_structures": "97, of which 62 gave electrons to the conduction band, 4 trapped their charge elsewhere in the film and 4 went to another place or bonding", "hydrogen_is": "a hydroxyl", "hydrogen": [{"nearest_O_Å": 0.98, "next_O_Å": 1.83, "between_those_O_Å": 2.63, "nearest_O's_metals": "Zn at 2.00 Å (4 O), In at 2.26 Å (5 O), In at 2.34 Å (6 O)", "Bader_charge_e": 0.59}], "trapped_electrons": {"of_the_highest_filled_level": "In with 4 O has 25% (and gains 0.73 e), In with 5 O has 12% (and gains 0.34 e)", "closest_of_those_metals": "In–In at 3.00 Å, against 3.78 in the perfect film"}, "from_the_chosen_site_Å": 2.72, "film's_change": {"furthest_move": "O by 1.70 Å", "move_over_0.5_Å": "2 O and 1 In", "bonds_broken": "1 In–O", "bonds_made": "2 In–O and 1 Ga–O"}, "atoms_within_3.5_Å_xyz": "H 0.00 0.00 0.00; O -0.78 -0.33 0.49; O 0.55 0.09 -1.74; In -1.39 -1.03 -1.65; Zn -1.82 1.30 1.00; In 0.50 -1.46 1.97; O 1.55 -2.02 0.09; Ga 0.27 1.92 -1.68; O -1.39 2.15 -0.86; O 1.62 0.37 2.41; In 2.26 -1.16 -1.74; O -0.61 2.46 1.94; O -1.38 -2.85 -0.58; O 1.20 3.07 -0.53", "H's_wavenumbers_cm⁻¹": [3443, 1027, 863], "trapped_electrons'_Kohn–Sham_level_eV": {"r²SCAN": -0.33, "HSE06": -0.88, "DD-PBE0": -1.66, "HISS": -1.4, "HSE06, relaxed": -0.98}, "formation_energy_eV": {"r²SCAN": 1.04, "HSE06": 1.01, "DD-PBE0": 0.67, "HISS": 1.01, "HSE06, relaxed": 0.97}, "of_which_the_images'_correction_in_r²SCAN_eV": 0.06, "to_add_for_a_free_energy_eV": {"for its H, against 0.05 bar of H₂": {"100 °C": 0.45}}, "relaxed_at_+1,_in_r²SCAN_at_the_lower_cutoff": {"over_the_form_given_at_+1_eV": 0.1, "film's_furthest_atom_from_its_first_place_Å": 0.42}}], "level_(+1/−1)_from_the_conduction_edge_eV": {"r²SCAN": 1.0, "HSE06": 0.9, "DD-PBE0": 0.55, "HISS": 0.62, "HSE06, relaxed": 0.85}, "that_level_with_each_form_at_−1_eV": {"searched as H⁻ on metal": {"r²SCAN": 1.06, "HSE06": 0.94, "DD-PBE0": 0.57, "HISS": 0.62, "HSE06, relaxed": 0.89}, "searched as a hydroxyl beside two trapped electrons": {"r²SCAN": 1.0, "HSE06": 0.9, "DD-PBE0": 0.55, "HISS": 0.72, "HSE06, relaxed": 0.85}}, "stable_charge_at_the_conduction_edge,_before_any_hop": {"r²SCAN": "+1", "HSE06": "+1", "DD-PBE0": "+1", "HISS": "+1", "HSE06, relaxed": "+1"}, "those_methods_agree_on_it": true, "notes": ["In the first form at −1, the film doesn't go back once the defect is undone, but in r²SCAN stays 0.40 eV over where it began."], "note_on_the_runs": "A run of rough relaxations has up to four, with the time of all and the steps of the longest.", "run_times": ["rough r²SCAN relaxations of a search, in our DFT code, 30 runs (174 to 175 atoms): 44 to 582 s each on 8 vCPUs (AMD EPYC, Intel Xeon).", "relaxations with a learned potential, and not DFT, 2 runs (175 atoms): 7 to 9 s each on one shared H100.", "r²SCAN relaxation and single point, in our DFT code, 5 runs (174 to 175 atoms): 224 to 502 s each on 8 vCPUs (AMD EPYC, Intel Xeon).", "single points in HSE06, DD-PBE0, HISS, with the search for lower states, in our DFT code (175 atoms): 4,046 s on 16 vCPUs (Intel Xeon).", "HSE06 relaxation and single point, in our DFT code, 3 runs (175 atoms): 26 to 31 s each on one H100.", "r²SCAN force constants by finite differences, in our DFT code, 3 runs (175 atoms): 202 to 1,113 s each on 8 vCPUs (AMD EPYC, Intel Xeon).", "rough r²SCAN relaxations of a search, in our DFT code, 29 runs (174 to 175 atoms): 161 to 3,139 s each on 4 vCPUs (AMD EPYC, Intel Xeon).", "single points in HSE06, DD-PBE0, HISS, with the search for lower states, in our DFT code, 2 runs (175 atoms): 42 to 43 s each on one H100.", "the molecule H₂ in each method, in our DFT code (2 atoms): 179 s on 8 vCPUs (AMD EPYC).", "single points in HSE06, DD-PBE0, HISS, with the search for lower states, in our DFT code (174 atoms): 38 s on one H200.", "HSE06 relaxation and single point, in our DFT code (174 atoms): 22 s on one H200.", "single points in r²SCAN, HSE06, DD-PBE0, HISS, with the search for lower states, in our DFT code (174 atoms): 124 s on one H200.", "single points in HSE06, with the search for lower states, in our DFT code (174 atoms): 36 s on one H200."]}